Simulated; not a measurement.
{"formula": "Ra3CdNb2O9", "space_group": "P-3m1", "property": "spin–orbit splittings at the band edges", "method": {"name": "r²SCAN with spin–orbit coupling", "program": "dft", "known_error": "In our tests on 11 semiconductors with no atom heavier than tellurium, r²SCAN's split-off energies were typically 5% under the measured ones (in Carrier and Wei, arXiv:cond-mat/0403409), while its gaps are usually too narrow, and its spin splittings have had only one test against measurement (Sakano et al., arXiv:1205.3005)."}, "notes": ["The bands, and so the gap, were made self-consistent with spin–orbit coupling, with no atom moved.", "The crystal has an inversion, which with time reversal keeps every level twofold, so no band's spins are split.", "The remaining notes are on the crystal's structure and ground state.", "Nearly all the compounds of Ra from which the hull is built are copies of like elements' compounds, so a missing competing phase is likelier than usual.", "In a wide-gap oxide of Ti, V, Nb, Ta, Mo or W, the gap in r²SCAN is typically 0 to 15% below the measured edge of absorption, by our tests."], "structure": {"cell": {"a": 5.96, "c": 7.345}, "sites": [["Ra", "1a", 0, 0, 0], ["Ra", "2d", "1/3", "2/3", 0.3334], ["Cd", "1b", 0, 0, 0.5], ["Nb", "2d", "1/3", "2/3", 0.8304], ["O", "3e", 0.5, 0, 0], ["O", "6i", 0.1781, 0.8219, 0.6866]], "relaxed_in": "r²SCAN", "starting_structure": "a guess, made by putting other elements into another crystal's structure, with its cell estimated from like compounds, by learned potentials and a fit to DFT's volumes"}, "values": {"r²SCAN_gap_without_the_coupling_eV": 3.5, "r²SCAN_gap_with_the_coupling_eV": 3.45, "valence_top_at": "A", "conduction_bottom_at": "Γ", "valence_spin_splitting_meV": 0, "valence_spin_splitting_coefficient_α_eV_Å": 0, "conduction_spin_splitting_meV": 0, "conduction_spin_splitting_coefficient_α_eV_Å": 0}, "ground_state": {"method": "r²SCAN", "program": "dft", "energy_above_hull_meV_per_atom": 0, "magnetic_order": "none"}, "notes_on_the_results": {"notes": ["Without the coupling, the valence edge at A has three levels within 49 meV. With it, the second pair of levels there lies 77 meV lower than the first, and the third 104 meV lower. The closest fit to one threefold level has a split-off energy of 84 meV, with the reverse of the coupling's sign in p orbitals. That doesn't count as a value, since without the coupling another level lies only 76 meV beyond them, and may be among those pairs.", "Without the coupling, the conduction edge at Γ has three levels within 207 meV. With it, the second pair of levels there lies 203 meV higher than the first, and the third 216 meV higher. The closest fit to one threefold level has a split-off energy of 21 meV. That doesn't count as a value, since unrelated levels can fit so small an energy by chance."]}, "run_times": {"this_property": ["r²SCAN+SOC single point with band energies (15 atoms, 48 k-points, with a search for the band edges over many further k-points): 3.8 min on 16 vCPUs (Intel Xeon)."]}}